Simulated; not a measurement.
{"formula": "In5P3Te3", "space_group": "Pmm2", "property": "relaxed structure and formation energy", "method": {"name": "r²SCAN+rVV10", "program": "dft", "known_error": "On compounds with a large volume per atom in our tests, it missed measured formation enthalpies by 0.06 eV per atom and volumes by 1.7% on average. Its competing phases and elements may have used any of our builds. Put on one zero, their energies agreed within 0.13 meV per atom in nine of ten, but about one magnetic run in fifty ended in another state."}, "notes": ["A learned potential took the relaxation's first steps, and DFT finished it. No distortion of lower symmetry was looked for, except any that an order of spins or orbitals brings, so the crystal may be unstable against one.", "The values with spin–orbit coupling rest on a further run, with no atom moved. All the others leave it out.", "The hull is built from a list of measured and predicted phases of these elements, in the same method. Most of those were relaxed by a learned potential and then loosely by DFT, which in a few left the potential's cell as it was.", "A label such as In1 counts that element's sites, in the structure's order.", "The formation energy is relative to fcc In, black P (measured enthalpies usually start from red P or else from white P, which lies higher) and trigonal Te.", "Our list of phases has no other structure of this formula, so none was compared."], "caution": "Some of these results are doubtful; see the notes after them.", "structure": {"cell": {"a": 4.247, "b": 12.805, "c": 6.04}, "sites": [["In", "1a", 0, 0, 0], ["In", "2g", 0, 0.3297, 0.0368], ["In", "2h", 0.5, 0.1566, 0.4989], ["P", "1c", 0.5, 0, 0.7594], ["P", "2g", 0, 0.159, 0.2578], ["Te", "1b", 0, 0.5, 0.3113], ["Te", "2h", 0.5, 0.3465, 0.7314]], "relaxed_in": "r²SCAN+rVV10", "before_relaxation": {"source": "a calculated one, made by putting other elements into a structure from the Materials Project or the Crystallography Open Database and relaxing it with the learned potential PET-OMat", "space_group": "Pmm2", "cell": {"a": 4.303, "b": 12.96, "c": 6.153}, "sites": [["In", "1a", 0, 0, 0], ["In", "2g", 0, 0.3278, 0.0365], ["In", "2h", 0.5, 0.1561, 0.4991], ["P", "1c", 0.5, 0, 0.7594], ["P", "2g", 0, 0.1586, 0.2586], ["Te", "1b", 0, 0.5, 0.3073], ["Te", "2h", 0.5, 0.3462, 0.7334]]}}, "values": {"formation_energy_eV_per_atom": -0.366, "energy_above_hull_meV_per_atom": 17, "cohesive_energy_eV_per_atom": 3.22, "band_gap_eV": 0.0, "states_at_fermi_level_per_eV_per_atom": 0.005, "unenhanced_sommerfeld_coefficient_mJ_per_K2_per_mol_of_atoms": 0.012, "density_g_per_cm3": 5.31, "volume_Å3_per_atom": 29.86, "magnetic_order": "none", "formation_energy_with_spin_orbit_eV_per_atom": -0.365, "band_gap_with_spin_orbit_eV": 0.0, "states_at_fermi_level_with_spin_orbit_per_eV_per_atom": 0.003, "dimensions_of_bonding": 3, "is_polar": true, "nearest_neighbours_Å": {"In–P": 2.55, "In–Te": 2.74}, "neighbours": {"In1": "4 P (2 at 2.56 and 2 at 2.57 Å) [InP₄ tetrahedron, angles 105 to 111°]", "In2": "1 P at 2.56 Å and 3 Te (1 at 2.74 and 2 at 2.82 Å) [InPTe₃ tetrahedron, angles 98 to 114°]", "In3": "3 P (1 at 2.55 and 2 at 2.58 Å) and 1 Te at 2.81 Å [InP₃Te tetrahedron, angles 106 to 112°]", "P1 and P2": "4 In at 2.55 to 2.58 Å", "Te1": "2 In at 2.74 Å (106° apart)", "Te2": "3 In (1 at 2.81 and 2 at 2.82 Å)"}, "lowest_mixture_of_other_formulas": [{"formula": "InP", "space_group": "F-43m", "share_of_atoms": 0.545, "formation_energy_eV_per_atom": -0.353, "structure_is_from": "the Materials Project"}, {"formula": "In2Te3", "space_group": "Cc", "share_of_atoms": 0.455, "formation_energy_eV_per_atom": -0.42, "structure_is_from": "our own calculations"}], "energy_above_that_mixture_meV_per_atom": 17}, "notes_on_the_results": {"notes": ["The states at the Fermi level are averaged over about 0.1 eV. The mesh of k-points doesn't resolve so few, so they and the Sommerfeld coefficient are only rough.", "Through its 4 P, In1 shares corners with 12 In (In–P–In 110 to 111°). Through its 1 P and 3 Te, In2 shares corners with 8 In (In–P/Te–In 98 to 111°). Through its 3 P and 1 Te, In3 shares corners with 11 In (In–P/Te–In 104 to 111°).", "No moments survive from a start with parallel spins.", "Any gap is under 0.05 eV, as the valence and conduction bands touch or nearly do. They are at most 0.01 eV apart.", "With spin–orbit coupling any gap is at most 0.02 eV.", "Its bands, in r²SCAN+rVV10, touch or overlap only slightly, and that functional can close a real gap."]}, "run_times": {"relaxation_and_ground_state": ["r²SCAN+rVV10 single point, 4 runs (11 atoms): from 19 s (30 k-points, spin-polarised) to 41 s (96 k-points, spin-polarised, light settings) on 4 vCPUs, summing to 2.0 min.", "r²SCAN+rVV10 relaxation (11 atoms, 120 k-points, 6 steps): 62 s on 4 vCPUs (AMD EPYC).", "r²SCAN+rVV10 single point with band energies, 2 runs (11 atoms, 140 k-points): 22 s (bands at 8 k-points) and 27 s (bands at 130 k-points) on 16 vCPUs (Intel Xeon).", "r²SCAN+rVV10 single point with band energies (11 atoms, 140 k-points, bands at 422 k-points): 81 s on 4 vCPUs (Intel Xeon 6975P-C).", "r²SCAN+rVV10 single point with density of states (11 atoms, 64 k-points, 512-point k-mesh for the density of states): 48 s on 4 vCPUs (Intel Xeon 6975P-C).", "r²SCAN+rVV10+SOC single point with density of states (11 atoms, 64 k-points, 512-point k-mesh for the density of states): 10 s on one H100 GPU.", "r²SCAN+rVV10+SOC single point with band energies (11 atoms, 64 k-points, bands at 11 k-points): 87 s on 4 vCPUs (Intel Xeon 6975P-C).", "r²SCAN+rVV10+SOC single point with band energies (11 atoms, 64 k-points, with a search for the band edges over many further k-points): 4 s on one H100 GPU.", "Together these used 40 vCPU-minutes and 14 s of an H100."]}}